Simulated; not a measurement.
{"formula": "CdPtGeO5", "space_group": "C2/c", "property": "point defect", "of": {"defect": "N on O's site", "site": ["O", "8f", 0.1149, 0.2054, 0.6159]}, "method": {"name": "HSE06 supercell at one k-point, with the atoms held where r²SCAN left them after a search in PBEsol, and corrected for its size", "program": "VASP 6.6.1, with our DFT code for the band gap and the permittivities, and pydefect 0.10.1 for the correction"}, "notes": ["Only the nearest neighbours are listed, so longer bonds may be left out.", "The remaining notes are on the crystal's structure and ground state.", "The gap of an oxide of Zn, Cd, In or tetravalent Sn in r²SCAN is often half the real one."], "caution": "Some of these results are doubtful; see the notes after them.", "values": {"host_band_gap_eV": 2.36, "stable_charges": [0, -1], "transition_levels": [{"charges": "0/-1", "above_valence_band_eV": null, "below_conduction_band_eV": null}]}, "structure": {"cell": {"a": 6.69, "b": 8.858, "c": 7.206, "beta": 114.86}, "sites": [["Cd", "4e", 0, 0.3355, 0.25], ["Pt", "4a", 0, 0, 0], ["Ge", "4e", 0, 0.6848, 0.25], ["O", "4e", 0, 0.0933, 0.25], ["O", "8f", 0.1149, 0.2054, 0.6159], ["O", "8f", 0.1835, 0.4458, 0.9252]], "relaxed_in": "r²SCAN", "starting_structure": "a calculated one from the Alexandria database"}, "ground_state": {"method": "r²SCAN", "program": "our DFT code", "energy_above_hull_meV_per_atom": 38, "magnetic_order": "none"}, "notes_on_the_results": {"notes": ["Charges from +1 to −1 were calculated, in a supercell of 80 atoms whose images lie 10.1 Å apart. There, at one mean-value k-point, away from Γ, VASP relaxed ten defect structures with PBEsol, and then, with r²SCAN, the best at each charge that the defect held. A relaxation stops, often at its first step in the second functional, once it is predicted to gain under 4 meV more in the first or 8 meV in the second, and that gain is counted. One that runs out of steps may have up to 50 meV left. The size correction (after Kumagai and Oba) uses a static permittivity of 9.5 to 16.1 by axis. Of three sites it is on the one that is lowest at a charge of −1, by 0.11 and 0.55 eV in PBEsol. Its other charges were started only there, and on another site its levels may differ.", "VASP then ran HSE06 on two of the defect's structures and on the perfect cell, with the atoms held. Those are the states that were stable in r²SCAN or might become so, and the hybrid hasn't tested any other charge. The valence-band top is the perfect cell's highest level, moved by r²SCAN's step from its k-point to the true top, and the gap of 2.4 eV is HSE06's by our DFT code. These values leave out spin–orbit coupling, which widens the ground state's gap by 0.07 eV.", "A carrier is widely spread in the hybrid. In so small a cell its exchange with itself and the size correction then make its level too deep, so that isn't settled. In our tests such acceptors came out 0.15 to 0.35 eV deeper than measured.", "As the Fermi level rises through the gap, the defect's charge goes from 0 to −1. (0/−1) isn't settled, and came out 0.40 eV above the valence-band top and 1.96 eV below the conduction-band bottom. No positive state was found to be stable in the gap.", "Counting from the valence-band top, the study from r²SCAN's energies, in the same gap, has (0/−1) not settled.", "At a charge of −1, it has 1 Ge at 1.79 Å, 1 Pt at 2.00 Å and 2 Cd at 2.22 to 2.36 Å, where O had 1 Ge at 1.76 Å, 1 Pt at 2.01 Å and 1 Cd at 2.37 Å. At a charge of 0, with one unpaired electron and 50% of the atoms' spin on two O and one Pt, it has 1 Ge at 1.79 Å, 1 Pt at 2.00 Å and 2 Cd at 2.22 to 2.36 Å, where O had 1 Ge at 1.76 Å, 1 Pt at 2.01 Å and 1 Cd at 2.37 Å.", "At a charge of 0 a carrier has a wide orbital, which in so small a cell gains up to 0.14 eV too much by exchange with itself, so it may be bound that much less. At a charge of 0 the structure wasn't relaxed in the hybrid, and may spread the hole too far in so polar a crystal, so its level may be deeper."], "on_the_method": {"known_error": "Only two deep acceptors' levels were checked, which were 0.06 and 0.13 eV deeper than measured."}}, "run_times": {"this_property": ["Our DFT code, r²SCAN single point (16 atoms, 48 k-points): 11 s on 4 vCPUs (Intel Xeon).", "Our DFT code, HSE06 single point with band energies (16 atoms, 84 k-points, bands at 4 k-points): 83 s on 16 vCPUs (AMD EPYC).", "Our DFT code, r²SCAN single point with band energies (16 atoms, 120 k-points, bands at 4 k-points): 18 s on 4 vCPUs (Intel Xeon).", "Our DFT code, r²SCAN DFPT Γ-point phonons, permittivity and Born charges with their ground state (16 atoms, 144 k-points, further k-points of its own for the field's response): 2.0 min on 16 vCPUs (AMD EPYC).", "pydefect, finite-size charge corrections, 13 runs: 2 s each on 4 vCPUs, summing to 26 s.", "Its runs, timed or not, include those on the perfect crystal, and the semilocal search for the defect's structures."]}}